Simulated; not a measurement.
{"formula": "Zn2SiTe4", "space_group": "I-42m", "property": "electronic permittivity and Born charges", "method": {"name": "HSE06 perturbation theory, with the ions held, on the structure from r²SCAN+rVV10", "program": "dft", "known_error": "In our tests of HSE06 on 19 crystals without moments, the electronic permittivity was typically 2% from the measured one, and at worst 35% too low."}, "notes": ["The indices and the reflectance, at normal incidence, hold well below the gap and above the vibrations, and the polarisability is by Clausius and Mossotti's relation. A single permittivity is a mean over directions, and the single index and the reflectance follow from the mean electronic permittivity. The principal indices are listed lowest first, and the birefringence is their spread.", "Tensors have x along a and y in the plane of a and b, and a Born tensor is that of the atom at its site's listed position, with a row for each direction of the field.", "The structure's stability wasn't tested in HSE06.", "The values leave out spin–orbit coupling.", "The remaining notes are on the crystal's structure and ground state.", "The gap in r²SCAN+rVV10 is typically 20 to 30% too narrow, by our tests.", "With spin–orbit coupling a gap in r²SCAN+rVV10 is usually too narrow, so it needn't be nearer the real one than the gap without."], "structure": {"cell": {"a": 6.09, "c": 11.241}, "sites": [["Zn", "4d", 0, 0.5, 0.25], ["Si", "2a", 0, 0, 0], ["Te", "8i", 0.2474, 0.2474, 0.3856]], "relaxed_in": "r²SCAN+rVV10", "starting_structure": "a calculated one, made by putting other elements into a structure from the Materials Project or the Crystallography Open Database and relaxing it with the learned potential PET-OMat"}, "values": {"electronic_permittivity": 7.75, "refractive_index": 2.78, "principal_refractive_indices": [2.772, 2.772, 2.806], "birefringence": 0.034, "reflectance_below_the_gap": 0.222, "electronic_polarisability_Å3_per_formula_unit": 34.5, "electronic_permittivity_tensor": [[7.69, 0, 0], [0, 7.69, 0], [0, 0, 7.88]], "born_charges_e": [{"site": "Zn", "mean": 2.04, "tensor": [[2.09, -0.46, 0], [0.46, 2.09, 0], [0, 0, 1.94]]}, {"site": "Si", "mean": 2.32, "tensor": [[2.23, 0, 0], [0, 2.23, 0], [0, 0, 2.49]]}, {"site": "Te", "mean": -1.6, "tensor": [[-1.6, 0.29, -0.34], [0.29, -1.6, -0.34], [-0.37, -0.37, -1.59]]}]}, "ground_state": {"method": "r²SCAN+rVV10", "program": "dft", "energy_above_hull_meV_per_atom": 13, "magnetic_order": "none"}, "run_times": {"this_property": ["HSE06 single point (7 atoms, 3×3×3 k-mesh): 9 s on 16 vCPUs (AMD EPYC).", "HSE06 DFPT permittivity and Born charges with their ground state (7 atoms, 3×3×3 k-mesh, further k-points of its own for the field's response): 1.8 min on 16 vCPUs (AMD EPYC).", "Together these used 31 vCPU-minutes."]}}